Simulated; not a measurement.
{"formula": "CoZrF6", "space_group": "R-3", "property": "band gap", "method": {"name": "HSE06, without phonons or spin–orbit coupling", "program": "dft", "known_error": "In our tests on 44 magnetic insulators of 3d metals, HSE06 missed the measured gap, mostly an edge of absorption, by 0.7 eV on average, and was usually too wide."}, "notes": ["Whether the gap is direct is judged in the zone of the magnetic cell, which is twice as large as the crystal's primitive cell and folds its bands.", "Excitations within a partly filled d shell can absorb light far below this gap.", "The remaining notes are on the crystal's structure and ground state.", "r²SCAN+U can choose the wrong magnetic order, or give one to a crystal that really has none."], "structure": {"cell": {"a": 5.481, "c": 13.911}, "sites": [["Co", "3a", 0, 0, 0], ["Zr", "3b", 0, 0, 0.5], ["F", "18f", -0.0028, 0.4074, 0.7498]], "relaxed_in": "r²SCAN+U (U = 2.3 eV on Co)", "starting_structure": "a measured one from the Crystallography Open Database"}, "values": {"band_gap_eV": 5.11, "gap_type": "indirect", "least_direct_gap_eV": 5.18, "sizes_of_the_largest_moments_within_atomic_spheres_μB": {"Co": 2.67}}, "ground_state": {"method": "r²SCAN+U", "program": "dft", "energy_above_hull_meV_per_atom": 21, "band_gap_eV": 4.0, "magnetic_order": "antiferromagnetic"}, "run_times": {"this_property": ["HSE06 single point with band energies (16 atoms, 25 k-points, bands at 1 k-point, spin-polarised): 4.1 min on 16 vCPUs (AMD EPYC)."]}}